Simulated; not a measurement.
{"formula": "CaPt5P2", "space_group": "Immm", "property": "plasma frequency and Fermi velocity", "method": {"name": "r²SCAN", "program": "The DFT code and BoltzTraP2 26.3.1", "known_error": "In our tests on 28 metals, its plasma frequencies missed the measured ones by 13% in the median and were mostly too high, most of all in the magnets Fe and FeSn, at 1.7 and 2.6 times the measured."}, "notes": ["BoltzTraP2 interpolated the bands from 1719 irreducible k-points. The sums over the Fermi surface are at 300 K, without spin–orbit coupling. The plasma frequency is Drude's, unscreened. All electrons are taken to have one mean free path λ, which isn't calculated. Correlations that make electrons heavier are left out."], "values": {"plasma_frequency_eV": 2.76, "rms_fermi_velocity_1e5_m_per_s": 2.99, "resistivity_times_mean_free_path_1e-16_ohm_m2": 22.4, "lowest_plasma_frequency_eV": 2.59, "highest_plasma_frequency_eV": 2.88, "resistivity_times_mean_free_path_along_best_axis_1e-16_ohm_m2": 21.8, "resistivity_times_mean_free_path_along_worst_axis_1e-16_ohm_m2": 23.0}, "structure": {"cell": {"a": 4.073, "b": 6.916, "c": 9.42}, "sites": [["Ca", "2a", 0, 0, 0], ["Pt", "2d", 0.5, 0, 0.5], ["Pt", "8l", 0, 0.2068, 0.3511], ["P", "4j", 0.5, 0, 0.2515]], "relaxed_in": "r²SCAN", "starting_structure": "a calculated one from the Alexandria database"}, "ground_state": {"method": "r²SCAN", "program": "dft", "energy_above_hull_meV_per_atom": 94, "magnetic_order": "none"}, "notes_on_the_results": {"notes": ["The plasma frequency is 2.88 eV along c, 2.81 along b and 2.59 along a, with a root mean square of 2.76. On their own k-mesh, these sums have 0.54 states per eV and atom at the Fermi level.", "The resistivity times λ is 21.8 × 10⁻¹⁶ Ω m² along c, 22.5 along b and 23.0 along a, with a harmonic mean of 22.4."]}, "run_times": {"this_property": ["r²SCAN single point with band energies (8 atoms, 360 k-points, bands at 106 k-points): 32 s on 4 vCPUs (Intel Xeon).", "r²SCAN single point with band energies, 7 runs (8 atoms, 360 k-points): from 11 s (bands at 244 k-points) to 24 s (bands at 860 k-points) on 16 vCPUs, summing to 99 s.", "BoltzTraP2, band interpolation and Boltzmann transport, 4 runs (8 atoms, 5 bands): from 4 s (244 irreducible k-points) to 16 s (1,719 irreducible k-points) on 4 vCPUs (AMD EPYC), summing to 30 s.", "Together these used 31 vCPU-minutes."]}}